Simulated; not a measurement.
{"formula": "YAu4Zn2Al", "space_group": "R-3m", "property": "Mössbauer parameters", "of": {"nucleus": "197Au"}, "method": {"name": "r²SCAN", "program": "dft", "known_error": "Those of linear gold(I) were 11 to 38% too small, and those of square-planar gold(III) up to 1.9 mm/s off, most of all where the measured one is near zero."}, "notes": ["Spin–orbit coupling is left out, which can move the gradients at and beside Au. In our tests it moved some heavy elements' by next to nothing, and Bi's in Bi₂Se₃ by over half.", "The line was fitted to shifts from −1.47 to +2.45 mm/s, so one outside that range may be further off."], "caution": "Some of these results are doubtful; see the notes after them.", "structure": {"cell": {"a": 4.406, "c": 25.796}, "sites": [["Y", "3a", 0, 0, 0], ["Au", "6c", 0, 0, 0.1332], ["Au", "6c", 0, 0, 0.3967], ["Zn", "6c", 0, 0, 0.2468], ["Al", "3b", 0, 0, 0.5]], "relaxed_in": "r²SCAN", "starting_structure": "a calculated one from the Alexandria database"}, "values": {"sites": {"Au1": {"isomer_shift_mm_per_s": null, "quadrupole_splitting_mm_per_s": 0.13, "Vzz_1e21_V_per_m2": 1.18, "asymmetry": 0, "Vzz_axis": "along c (towards a neighbouring Zn)"}, "Au2": {"isomer_shift_mm_per_s": null, "quadrupole_splitting_mm_per_s": 0.83, "Vzz_1e21_V_per_m2": 7.78, "asymmetry": 0, "Vzz_axis": "along c (towards a neighbouring Al)"}}}, "ground_state": {"method": "r²SCAN", "program": "dft", "energy_above_hull_meV_per_atom": 55, "magnetic_order": "none"}, "notes_on_the_results": {"notes": ["The parameters are for atoms at rest. Velocities are for the γ ray of 77.3 keV. The splitting has the sign of eQVzz, for the ground level's tabulated quadrupole moment Q of +547 mb (Stone, IAEA, INDC(NDS)-0833, 2021). A site's number counts its element's sites in the structure's order.", "At Au1 the isomer shift comes out as +2.58 mm/s.", "At Au1, a coarser mesh of k-points changes the quadrupole splitting by 0.01 mm/s.", "At Au2 the isomer shift comes out as +5.84 mm/s.", "At Au2, a coarser mesh of k-points changes the quadrupole splitting by 0.07 mm/s.", "By Löwdin's projections in the DFT code, Au1's d orbitals hold 9.70 electrons, and dxy + dx²−y² − (dxz + dyz)/2 − dz² is −0.04, with z along the axis of Vzz; Au2's d orbitals hold 9.66 electrons, and dxy + dx²−y² − (dxz + dyz)/2 − dz² is +0.03, with z along the axis of Vzz. These counts move charge from anions to cations, so they compare only between sites with like neighbours, and to about 0.03 electron. A positive imbalance makes Vzz more positive, but uneven p orbitals, which aren't counted, often outweigh it.", "The isomer shift is against a source in Pt, from the density at the nucleus by a straight line that is fitted to the measured shifts of 12 sites. It misses those by nearly a fifth of their range, so the shift isn't given as a value."]}, "run_times": {"this_property": ["r²SCAN single point with electric field gradients (8 atoms, 3,200 k-points): 2.8 min on 4 vCPUs (Intel Xeon).", "r²SCAN single point with electric field gradients on a coarser k-mesh as a check (8 atoms, 1,350 k-points): 25 s on 4 vCPUs (Intel Xeon).", "r²SCAN single point (8 atoms, 722 k-points): 25 s on 4 vCPUs (AMD EPYC).", "Together these used 14 vCPU-minutes."]}}